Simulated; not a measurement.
{"formula": "BaHf(PO4)2", "space_group": "C2/m", "property": "Seebeck coefficient against doping and temperature", "of": {"carriers": "holes"}, "method": {"name": "Boltzmann equation at a constant relaxation time, on r²SCAN's bands with spin–orbit coupling", "program": "The DFT code and BoltzTraP2 26.3.1"}, "notes": ["BoltzTraP2 interpolated the bands from 228 k-points that symmetry leaves distinct, and misses further points near the edges by about 1 meV.", "Each mass is that of one parabolic band with as many holes and the same conductivity or Seebeck coefficient.", "While one sign of carrier conducts, the coefficient depends on how the relaxation time changes with energy, and not on its length. The second set of values has scattering in proportion to the density of states, which in doped crystals missed measurements by more, nearly always falling short, and sometimes had the wrong sign.", "Doping only moves the Fermi level in the static crystal's bands, which is crude at 10²¹ per cm³. Phonon drag and polarons are left out, and whether the crystal can be so doped or so heated isn't calculated.", "The remaining notes are on the crystal's structure and ground state.", "The gap in r²SCAN is typically 20 to 30% too narrow, by our tests."], "caution": "Some of these results are doubtful; see the notes after them.", "values": {"net_doping_per_cm3": [1e+18, 1e+19, 1e+20, 1e+21], "seebeck_coefficient_microvolt_per_K": {"300 K": [727, 529, 331, 138], "600 K": [794, 595, 397, 202], "900 K": [835, 636, 438, 242]}, "seebeck_coefficient_with_scattering_by_density_of_states_microvolt_per_K": {"300 K": [701, 503, 306, 114], "600 K": [757, 559, 360, 161], "900 K": [794, 596, 398, 200]}, "seebeck_coefficient_by_axis_microvolt_per_K": {"best conducting": {"300 K": [723, 524, 326, 133], "600 K": [782, 584, 386, 188], "900 K": [819, 621, 422, 225]}, "second": {"300 K": [729, 530, 332, 135], "600 K": [789, 591, 392, 196], "900 K": [830, 632, 434, 237]}, "third": {"300 K": [834, 636, 443, 279], "600 K": [934, 735, 536, 331], "900 K": [931, 733, 534, 330]}}, "conductivity_over_relaxation_time_1e18_per_ohm_m_s": {"300 K": [0.0084, 0.084, 0.84, 7.9], "600 K": [0.0067, 0.067, 0.67, 6.3], "900 K": [0.0051, 0.051, 0.51, 4.8]}, "conductivity_over_relaxation_time_by_axis_1e18_per_ohm_m_s": {"best conducting": {"300 K": [0.015, 0.15, 1.4, 13], "600 K": [0.011, 0.11, 1.1, 10], "900 K": [0.0079, 0.079, 0.78, 7.2]}, "second": {"300 K": [0.01, 0.1, 1.0, 9.8], "600 K": [0.008, 0.08, 0.8, 7.4], "900 K": [0.006, 0.06, 0.6, 5.6]}, "third": {"300 K": [0.00046, 0.0046, 0.046, 0.6], "600 K": [0.0012, 0.012, 0.12, 1.4], "900 K": [0.0016, 0.016, 0.16, 1.6]}}, "fermi_level_below_the_valence_band_top_eV": {"300 K": [-0.16, -0.1, -0.04, 0.04], "600 K": [-0.37, -0.25, -0.13, 0.0], "900 K": [-0.61, -0.43, -0.25, -0.06]}, "conductivity_mass_in_electron_masses": {"300 K": [3.4, 3.4, 3.4, 3.6], "600 K": [4.2, 4.2, 4.2, 4.5], "900 K": [5.5, 5.5, 5.5, 5.8]}, "seebeck_mass_in_electron_masses": {"300 K": [6.1, 6.1, 6.0, 5.4], "600 K": [5.1, 5.1, 5.1, 4.9], "900 K": [4.7, 4.7, 4.7, 4.6]}, "highest_power_factor_over_relaxation_time_1e10_W_per_m_K2_s": {"300 K": 16, "600 K": 25, "900 K": 28}, "doping_at_that_power_factor_per_cm3": {"300 K": 7e+20, "600 K": 1e+21, "900 K": 1e+21}, "seebeck_coefficient_at_that_power_factor_microvolt_per_K": {"300 K": 172, "600 K": 202, "900 K": 242}, "gap_of_these_bands_eV": 5.6}, "structure": {"cell": {"a": 8.546, "b": 5.313, "c": 7.892, "beta": 93.46}, "sites": [["Ba", "2a", 0, 0, 0], ["Hf", "2c", 0, 0, 0.5], ["P", "4i", 0.3636, 0, 0.719], ["O", "4i", 0.2282, 0, 0.5828], ["O", "4i", 0.313, 0, 0.8991], ["O", "8j", 0.0349, 0.2637, 0.3111]], "relaxed_in": "r²SCAN", "starting_structure": "a calculated one from the Materials Project"}, "ground_state": {"method": "r²SCAN", "program": "dft", "energy_above_hull_meV_per_atom": 0, "magnetic_order": "none"}, "notes_on_the_results": {"notes": ["The bands have a gap of 5.60 eV, against a gap of 5.62 eV without spin–orbit coupling.", "Within 0.3 eV of their top, the valence bands have maxima at the zone-boundary point k = (0, 0, 0.5) (one valley), at Γ (one valley, 0.11 eV lower), at the zone-boundary point k = (1, 0, 0) (one valley, 0.13 eV lower), at Γ (one valley, 0.14 eV lower) and further off at other points. Here k is in the reciprocal axes of the conventional cell. Valleys with a barrier of under 15 meV between them count as one.", "The values without an axis are for grains of all orientations side by side. In so low a symmetry the axes are the conductivity's principal ones, which are found anew at each doping and temperature. It can conduct under 5% as well along the third as it does at best, so the coefficient there is of little use.", "The highest power factor is sought among the dopings of 10¹⁷ to 10²¹ per cm³ that give the coefficient the carriers' own sign, and leave the Fermi level within 0.5 eV of the gap. At 600 and 900 K it is still rising at one of those limits."], "on_the_method": {"known_error": "In our only tests with gaps over 1 eV in r²SCAN, on three oxides and TiCoSb, whose gaps reach 2.2 eV, it fell short of all 14 measured coefficients, typically by a third."}}, "run_times": {"this_property": ["r²SCAN+SOC single point with band energies, 2 runs (12 atoms, 48 k-points): 20 s (bands at 72 k-points) and 39 s (bands at 188 k-points) on 16 vCPUs (AMD EPYC).", "BoltzTraP2, band interpolation and Boltzmann transport (12 atoms, 10 bands, 228 irreducible k-points): 6 s on 4 vCPUs (AMD EPYC).", "BoltzTraP2, band interpolation and search for valleys (12 atoms, 10 bands, 228 irreducible k-points): 2 s on 4 vCPUs (AMD EPYC).", "Together these used 16 vCPU-minutes."]}}